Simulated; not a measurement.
{"formula": "NpBr2Cl3", "space_group": "Imm2", "property": "orbital make-up of the electronic states", "method": {"name": "r²SCAN+rVV10, with Löwdin's projections of the states", "program": "our DFT code", "known_error": "In our tests on 61 crystals, our DFT code and VASP agreed within 0.05 eV on a centre and 1 point on a share nine times in ten, but another choice of orbitals often changes a share by 10 to 60% of itself, and typically moves a centre by 0.1 eV, or by 0.3 for an early metal's d and 0.7 for a metal's p."}, "notes": ["Our DFT code projects the states on free atoms' orbitals, made orthogonal by Löwdin's method, and our own script averages over energy, so counts and shares are approximate.", "A shell's centre is the mean energy of the middle 80% of its filled states, over all its element's atoms, and its marks are the means around their 10% and 90% points. Its count includes its share of the bonds, so a formally empty shell has one too.", "Energies are from the valence-band top, and states are counted down to −12 eV, or −17 for Np 6d, Br 4p and Cl 3p. A shell may have gaps between its marks, so its centre is a mean and needn't be a level. Weight in a distant band can pull a mark far out, and the centre too.", "In reality the 5f states of Np are much changed by spin–orbit coupling and by correlation, which are left out, so their figures are only a rough guide.", "The shares of the highest filled and the lowest empty state are means over any states that are degenerate with them. Those within 0.3 eV can differ, since a flatter band nearby can outweigh that state.", "The rest of the states lies in shells that aren't named, such as most elements' outer s, or in no orbital, as between the atoms. Most metals' empty p shells aren't projected on, so their neighbours' counts and shares take in part of that weight.", "The d shell of Np is wide enough to take in part of the neighbours' states, so its weight in the filled states can be too high.", "These states are calculated without spin–orbit coupling, which would split Br 4p.", "The remaining notes are on the crystal's structure and ground state.", "A partly filled 5f shell has several states in r²SCAN, and a calculation can end in one that is up to 0.1 eV per atom above the lowest, with another gap and another ranking of the magnetic orders.", "The ground state's moments on neptunium are the spins alone, without the orbital moments that spin–orbit coupling brings. The real moments on neptunium, and their order, may be quite different, or they may vanish.", "r²SCAN puts the filled 5f levels of neptunium too high and the empty ones too low, so the real gap may be much wider than r²SCAN's, as it was by 1.5 to 2 eV in our tests of three dioxides.", "r²SCAN+rVV10 can choose the wrong magnetic order, or give one to a crystal that really has none."], "values": {"filled_shells": {"Np 6d": {"electrons_per_atom": 2.4, "centre_eV": null, "lower_mark_eV": null, "upper_mark_eV": -1.5}, "Np 5f": {"electrons_per_atom": 3.8, "centre_eV": -0.98, "lower_mark_eV": -2.1, "upper_mark_eV": -0.1}, "Br 4p": {"electrons_per_atom": 5.1, "centre_eV": -1.24, "lower_mark_eV": -2.7, "upper_mark_eV": -0.3}, "Cl 3p": {"electrons_per_atom": 5.2, "centre_eV": -2.11, "lower_mark_eV": -3.2, "upper_mark_eV": -0.9}}, "shares_within_0.3_eV_of_the_valence_band_top_percent": {"Br 4p": 47, "Np 5f": 33, "Cl 3p": 19, "the rest": 1}, "shares_within_0.3_eV_of_the_conduction_band_bottom_percent": {"Np 5f": 71, "Br 4p": 15, "Cl 3p": 12, "the rest": 1}, "shares_of_the_highest_filled_state_percent": {"Np 5f": 49, "Br 4p": 30, "Cl 3p": 20, "the rest": 1}, "shares_of_the_lowest_empty_state_percent": {"Np 5f": 83, "Br 4p": 9, "Cl 3p": 7, "the rest": 1}}, "structure": {"cell": {"a": 5.363, "b": 7.304, "c": 12.014}, "sites": [["Np", "2a", 0, 0, 0], ["Br", "4d", 0, 0.2516, 0.1551], ["Cl", "2b", 0, 0.5, 0.4973], ["Cl", "4d", 0, 0.242, 0.8579]], "relaxed_in": "r²SCAN+rVV10", "starting_structure": "a calculated one from the Alexandria database"}, "ground_state": {"method": "r²SCAN+rVV10", "program": "our DFT code", "energy_above_hull_meV_per_atom": 138, "magnetic_order": "antiferromagnetic"}, "notes_on_the_results": {"notes": ["Part of Np 6d lies far down, among the s bands, which pull its lower mark down to −14.2 eV, and can pull its centre too, which comes out at −4.65 eV, so neither is given as a value."]}, "run_times": {"this_property": ["Our DFT code, r²SCAN+rVV10 single point with density of states (12 atoms, 48 k-points, 448-point k-mesh for the density of states, spin-polarised): 9.3 min on 16 vCPUs (Intel Xeon)."]}}